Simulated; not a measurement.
{"series": "Core levels after a step on AlN(10-10), with one NH₂ on each top Al and one H on each top N: a precursor of Si binds at N–H and loses Cl as HCl", "what_changes": "the rest of the precursor", "about": "These values are gathered from the members' own records, and the series may have further members that aren't given here. A pair of members is compared in the methods that have both. The methods disagree on it if two put it in opposite orders, each by more than any stated margin, and it's otherwise too close to tell if one is within that margin. Signs are counted likewise. A percentage is null where the mean size is within the margin. Agreement between methods doesn't show that they're right.", "quantities": [{"quantity": "Si 2p3/2 binding energy from the clean face's vacuum level, in eV", "methods_and_checks": ["Plane-wave PAW DFT in VASP 6.6.1, as the difference of total energies with and without a core hole, corrected on a surface for the hole's periodic images. Each functional takes the same structure, which r²SCAN+rVV10 in our DFT code relaxed, mostly from a learned potential's proposal. Each element's binding energies are tied to one measured line, so the functionals' agreement on their size shows little, and it's their changes between members that test them. The runs have a frozen core, and on our test molecules r²SCAN's 2p shifts of Al, Si, P and S were on average 6 to 7% larger than all-electron PySCF's, by up to 0.6 eV, and some metals' were off by as large a share or more. A small shift whose initial- and final-state parts nearly cancel can be off by a larger one. A member with unlike atoms of an element gives the sort that its note names. Unless the quantity names an element, that atom can be of another element from one member to the next, as the one that binds comes first. Outside metals each face has its own zero, its vacuum level, so a change of binding energy between faces includes that of their potentials, and spectra wouldn't show it as it stands. Members can differ in their site and coverage, and their own records have the known errors."], "members": [{"member": "SiCl₄", "note": "2p3/2 of Si in Cl3Si, bonded to 3 Cl, and to 2 N of the surface; its sort is unchecked against measurements", "r²SCAN": 106.38, "HSE06": 106.46, "PBEsol": 106.15}, {"member": "SiH₂Cl₂", "note": "2p3/2 of Si in ClH2Si, bonded to 2 H and Cl, and to 2 N of the surface; its sort is unchecked against measurements", "r²SCAN": 105.13, "HSE06": 105.19, "PBEsol": 104.99}], "agreement": {"margin": 0.1, "all methods": {"on_each_member's_sign": {"agree": 2, "disagree": 0}, "on_each_pair's_order": {"agree": 1, "disagree": 0}}, "HSE06 against r²SCAN": {"on_each_member's_sign": {"agree": 2, "disagree": 0}, "on_each_pair's_order": {"agree": 1, "disagree": 0}, "mean_difference": 0.07, "mean_absolute_difference_as_percent_of_the_mean_size": 0.1, "mean_absolute_difference_in_changes_between_members_as_percent_of_their_mean_size": 1.6}, "PBEsol against r²SCAN": {"on_each_member's_sign": {"agree": 2, "disagree": 0}, "on_each_pair's_order": {"agree": 1, "disagree": 0}, "mean_difference": -0.185, "mean_absolute_difference_as_percent_of_the_mean_size": 0.2, "mean_absolute_difference_in_changes_between_members_as_percent_of_their_mean_size": 7.2}}}, {"quantity": "Cl 2p3/2 binding energy from the clean face's vacuum level, in eV", "methods_and_checks": ["Plane-wave PAW DFT in VASP 6.6.1, as the difference of total energies with and without a core hole, corrected on a surface for the hole's periodic images. Each functional takes the same structure, which r²SCAN+rVV10 in our DFT code relaxed, mostly from a learned potential's proposal. Each element's binding energies are tied to one measured line, so the functionals' agreement on their size shows little, and it's their changes between members that test them. The runs have a frozen core, and on our test molecules r²SCAN's 2p shifts of Al, Si, P and S were on average 6 to 7% larger than all-electron PySCF's, by up to 0.6 eV, and some metals' were off by as large a share or more. A small shift whose initial- and final-state parts nearly cancel can be off by a larger one. A member with unlike atoms of an element gives the sort that its note names. Unless the quantity names an element, that atom can be of another element from one member to the next, as the one that binds comes first. Outside metals each face has its own zero, its vacuum level, so a change of binding energy between faces includes that of their potentials, and spectra wouldn't show it as it stands. Members can differ in their site and coverage, and their own records have the known errors."], "members": [{"member": "SiCl₄", "note": "2p3/2 of Cl in Cl3Si, bonded to Si; the mean of 1 at 202.11 and 2 at 203.11 in r²SCAN; its sort is unchecked against measurements", "r²SCAN": 202.78, "HSE06": 202.77, "PBEsol": 202.76}, {"member": "SiH₂Cl₂", "note": "2p3/2 of Cl in ClH2Si, bonded to Si; its sort is unchecked against measurements", "r²SCAN": 201.69, "HSE06": 201.65, "PBEsol": 201.76}], "agreement": {"margin": 0.1, "all methods": {"on_each_member's_sign": {"agree": 2, "disagree": 0}, "on_each_pair's_order": {"agree": 1, "disagree": 0}}, "HSE06 against r²SCAN": {"on_each_member's_sign": {"agree": 2, "disagree": 0}, "on_each_pair's_order": {"agree": 1, "disagree": 0}, "mean_difference": -0.025, "mean_absolute_difference_as_percent_of_the_mean_size": 0.0, "mean_absolute_difference_in_changes_between_members_as_percent_of_their_mean_size": 2.8}, "PBEsol against r²SCAN": {"on_each_member's_sign": {"agree": 2, "disagree": 0}, "on_each_pair's_order": {"agree": 1, "disagree": 0}, "mean_difference": 0.025, "mean_absolute_difference_as_percent_of_the_mean_size": 0.0, "mean_absolute_difference_in_changes_between_members_as_percent_of_their_mean_size": 8.3}}}, {"quantity": "shift from the substrate's own line, of a surface atom that the species has changed, in eV", "methods_and_checks": ["Plane-wave PAW DFT in VASP 6.6.1, as the difference of total energies with and without a core hole, corrected on a surface for the hole's periodic images. Each functional takes the same structure, which r²SCAN+rVV10 in our DFT code relaxed, mostly from a learned potential's proposal. Each element's binding energies are tied to one measured line, so the functionals' agreement on their size shows little, and it's their changes between members that test them. The runs have a frozen core, and on our test molecules r²SCAN's 2p shifts of Al, Si, P and S were on average 6 to 7% larger than all-electron PySCF's, by up to 0.6 eV, and some metals' were off by as large a share or more. A small shift whose initial- and final-state parts nearly cancel can be off by a larger one. A member with unlike atoms of an element gives the sort that its note names. Unless the quantity names an element, that atom can be of another element from one member to the next, as the one that binds comes first. Outside metals each face has its own zero, its vacuum level, so a change of binding energy between faces includes that of their potentials, and spectra wouldn't show it as it stands. Members can differ in their site and coverage, and their own records have the known errors."], "members": [{"member": "SiCl₄", "note": "1s of surface N bonded to H and Al, and to Si of the species; its sort is unchecked against measurements", "r²SCAN": 0.14, "HSE06": 0.1, "PBEsol": 0.12}, {"member": "SiH₂Cl₂", "note": "1s of surface N bonded to H and Al, and to Si of the species; its sort is unchecked against measurements", "r²SCAN": 0.07, "HSE06": 0.02, "PBEsol": 0.05}], "agreement": {"margin": 0.1, "all methods": {"on_each_member's_sign": {"agree": 0, "disagree": 0, "too_close_to_tell": 2}, "on_each_pair's_order": {"agree": 0, "disagree": 0, "too_close_to_tell": 1}}, "HSE06 against r²SCAN": {"on_each_member's_sign": {"agree": 0, "disagree": 0, "too_close_to_tell": 2}, "on_each_pair's_order": {"agree": 0, "disagree": 0, "too_close_to_tell": 1}, "mean_difference": -0.045, "mean_absolute_difference_as_percent_of_the_mean_size": 42.9, "mean_absolute_difference_in_changes_between_members_as_percent_of_their_mean_size": null}, "PBEsol against r²SCAN": {"on_each_member's_sign": {"agree": 1, "disagree": 0, "too_close_to_tell": 1}, "on_each_pair's_order": {"agree": 0, "disagree": 0, "too_close_to_tell": 1}, "mean_difference": -0.02, "mean_absolute_difference_as_percent_of_the_mean_size": 19.0, "mean_absolute_difference_in_changes_between_members_as_percent_of_their_mean_size": null}}}]}